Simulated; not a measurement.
{"formula": "NaRhF4", "space_group": "P2_1/c", "property": "band gap", "method": {"name": "HSE06, without phonons or spin–orbit coupling, but for the values that name the coupling", "program": "dft", "known_error": "In our tests on 13 compounds of Ru, Rh or Os without moments, to which it gave under 2.3 eV, HSE06's gap was always wider than the measured one, by 0.35 eV on average."}, "notes": ["If this gap lies between the filled and the empty d levels of Rh, excitations within that shell can absorb light far below it.", "HSE06's band edges were sought on its k-mesh, at points where the ground state's bands lie at or near their edges, and where its own levels pointed to a narrower gap. So a place that symmetry doesn't fix is usually taken from those bands, and is only rough.", "Coordinates of k are in the reciprocal axes of the conventional cell."], "structure": {"cell": {"a": 7.804, "b": 5.406, "c": 7.381, "beta": 98.71}, "sites": [["Na", "4e", 0.1504, 0.231, 0.3708], ["Rh", "4e", 0.3359, 0.7413, 0.2009], ["F", "4e", 0.1151, 0.569, 0.1923], ["F", "4e", 0.2105, 0.037, 0.1131], ["F", "4e", 0.3333, 0.6091, 0.9487], ["F", "4e", 0.438, 0.0832, 0.8057]], "relaxed_in": "r²SCAN", "starting_structure": "a guess, made by putting other elements into another crystal's structure, and relaxing or resizing it with learned potentials"}, "values": {"band_gap_eV": 3.38, "gap_type": "direct", "valence_top_at": "near k = (0.5, 0.2, 0)", "conduction_bottom_at": "near k = (0.5, 0.2, 0)", "least_direct_gap_eV": 3.38, "band_gap_with_spin_orbit_eV": 3.35}, "ground_state": {"method": "r²SCAN", "program": "dft", "energy_above_hull_meV_per_atom": 0, "band_gap_eV": 1.54, "magnetic_order": "none"}, "notes_on_the_results": {"notes": ["The gap with spin–orbit coupling is HSE06's, less the 0.03 eV that the coupling takes from the gap in r²SCAN on this structure."]}, "run_times": {"this_property": ["HSE06 single point with band energies (24 atoms, 45 k-points, bands at 9 k-points): 55 s on 16 vCPUs (Intel Xeon).", "r²SCAN+SOC single point with band energies (24 atoms, 32 k-points, with a search for the band edges over many further k-points): 18 s on 16 vCPUs (Intel Xeon).", "Together these used 19 vCPU-minutes.", "Of these, the runs added for a study of the band edges with spin–orbit coupling (methods run: r²SCAN+SOC) used 4.8 vCPU-minutes.", "A calculation may also rest on runs that weren't added for it."]}}